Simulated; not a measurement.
{"formula": "Ce2CuSbS5", "space_group": "Ima2", "property": "relaxed structure and formation energy", "method": {"name": "r²SCAN", "program": "dft", "known_error": "On compounds other than oxides and halides in our tests, it missed measured formation enthalpies by 0.06 eV per atom and volumes by 1.6% on average."}, "notes": ["The values with spin–orbit coupling rest on a further run, with no atom moved and the spins started along c. All the others leave it out.", "The hull is built from a list of measured and predicted phases of these elements, in the same method. Most of those were relaxed by a learned potential and then loosely by DFT, which in a few left the potential's cell as it was.", "In our tests the cohesive energies of 22 transition metals missed by 0.4 eV per atom on average, and a compound carries its elements' errors in proportion.", "A label such as Ce1 counts that element's sites, in the structure's order.", "The formation energy is relative to fcc Ce, fcc Cu, rhombohedral Sb and orthorhombic S₈.", "Our list of phases has no other structure of this formula, so none was compared.", "r²SCAN leaves the 4f electron of trivalent Ce at the Fermi level, which can make an insulator a metal. A partly filled 4f shell has several states in r²SCAN, and a calculation can end in one that is up to 0.1 eV per atom above the lowest.", "Its gap is called direct or indirect in the zone of the magnetic cell, which is twice as large as the crystal's primitive cell and folds its bands.", "Beside the open 4f shell of trivalent Ce, Eu or Yb, the gap in r²SCAN usually opens at the 4f levels, and was 4 to 8 times too narrow in our tests on five oxides.", "r²SCAN can choose the wrong magnetic order, or give one to a crystal that really has none.", "The moment on Ce is the spin alone, without the orbital moment, which opposes the spin and is usually larger."], "caution": "Some of these results are doubtful; see the notes after them.", "structure": {"cell": {"a": 13.255, "b": 7.535, "c": 7.65}, "sites": [["Ce", "4a", 0, 0, 0], ["Ce", "4b", 0.25, 0.139, 0.3849], ["Cu", "4a", 0, 0, 0.5339], ["Sb", "4b", 0.25, 0.6759, 0.2178], ["S", "4b", 0.25, 0.5094, 0.498], ["S", "8c", 0.1052, 0.1828, 0.6703], ["S", "8c", 0.1015, 0.6572, 0.8304]], "relaxed_in": "r²SCAN", "before_relaxation": {"source": "a measured one from the Crystallography Open Database", "space_group": "Ima2", "cell": {"a": 13.373, "b": 7.519, "c": 7.519}, "sites": [["Ce", "4a", 0, 0, 0], ["Ce", "4b", 0.25, 0.1298, 0.3714], ["Cu", "4a", 0, 0, 0.5063], ["Sb", "4b", 0.25, 0.6789, 0.1944], ["S", "4b", 0.25, 0.515, 0.4964], ["S", "8c", 0.1042, 0.1665, 0.6757], ["S", "8c", 0.1057, 0.671, 0.8315]]}}, "values": {"formation_energy_eV_per_atom": -1.468, "energy_above_hull_meV_per_atom": 29, "cohesive_energy_eV_per_atom": 4.71, "band_gap_eV": 0.41, "gap_is_direct": true, "least_direct_gap_eV": 0.41, "density_g_per_cm3": 5.44, "volume_Å3_per_atom": 21.22, "magnetic_order": "antiferromagnetic", "kind_of_order_is_decided_in_this_method": true, "net_moment_μB_per_formula_unit": 0.0, "formation_energy_with_spin_orbit_eV_per_atom": -1.463, "band_gap_with_spin_orbit_eV": 0.35, "dimensions_of_bonding": 3, "is_polar": true, "nearest_neighbours_Å": {"Cu–S": 2.22, "Sb–S": 2.48, "Ce–S": 2.86}, "neighbours": {"Ce1": "10 S at 3.06 to 3.31 Å", "Ce2": "8 S at 2.86 to 3.16 Å and 1 Sb at 3.48 Å", "Cu": "4 S (2 at 2.22 and 2 at 2.37 Å) [CuS₄ tetrahedron, angles 98 to 124°]", "Sb": "6 S (3 at 2.48 to 2.49, 1 at 2.91 and 2 at 3.34 Å) and 1 Ce at 3.48 Å [2 more S at 3.56 Å]", "S1": "2 Sb at 2.48 and 2.91 Å and 4 Ce (1 at 2.92, 1 at 3.16 and 2 at 3.31 Å)", "S2": "1 Cu at 2.22 Å, 4 Ce at 2.86 to 3.19 Å and 1 Sb at 3.34 Å", "S3": "1 Cu at 2.37 Å, 1 Sb at 2.49 Å (Cu–S–Sb 158°) and 3 Ce (1 at 3.01, 1 at 3.10 and 1 at 3.19 Å)"}, "shortest_distances_of_other_pairs_Å": {"Ce–Cu": 3.57, "Cu–Sb": 3.84, "Sb–Sb": 3.98}, "lowest_mixture_of_other_formulas": [{"formula": "Ce3S5", "space_group": "Pnma", "share_of_atoms": 0.593, "formation_energy_eV_per_atom": -2.314, "structure_is_by_analogy": true}, {"formula": "Cu9Sb4S12", "space_group": "R3", "share_of_atoms": 0.309, "formation_energy_eV_per_atom": -0.347, "structure_is_by_analogy": true}, {"formula": "Sb2S3", "space_group": "Pnma", "share_of_atoms": 0.062, "formation_energy_eV_per_atom": -0.304, "structure_is_from": "the Materials Project"}, {"formula": "Sb", "share_of_atoms": 0.037}], "energy_above_that_mixture_meV_per_atom": 29}, "measured": ["Measured at 200 K: a = 13.373 Å, b = 7.519 Å and c = 7.519 Å (Kussainova et al., Journal of Solid State Chemistry, 2015; COD 1561623). The relaxed volume is 1.1% larger. In the measured cell, the relaxed fractional coordinates put every atom within 0.17 Å of its measured place. One Ce atom's nearest Sb in the measured crystal lies at 3.36 Å, and in the relaxed one those two lie 3.48 Å apart. Either the calculation or the measurement may be at fault, since published coordinates are often much less sure than the cell.", "Measured: volume 21.00 Å³/atom (200 K, diffraction)."], "notes_on_the_results": {"notes": ["DFT reaches this structure both by itself and after a learned potential has taken the relaxation's first steps. No distortion of lower symmetry was looked for, except any that an order of spins or orbitals brings, so the crystal may be unstable against one.", "Through its 10 S, Ce1 shares faces with 4 Ce and 2 Sb, edges with 4 Ce, 4 Cu and 2 Sb, and corners with 6 Ce and 2 Sb. Through its 8 S, Ce2 shares faces with 6 Ce and 2 Sb, edges with 2 Cu and 1 Sb, and corners with 4 Ce, 2 Cu and 2 Sb. Through its 4 S, Cu shares edges with 6 Ce, and corners with 2 Ce and 4 Sb. Through its 6 S, Sb shares faces with 4 Ce, edges with 3 Ce, and corners with 4 Ce, 4 Cu and 2 Sb (Sb–S–Sb 95°).", "The relaxed crystal is itself among the listed phases, and the Materials Project or the COD lists a sample in its space group.", "Spin–orbit coupling changes the gap by at most a third, and on average narrows the direct gaps by under a third of the least one, so the bands are taken not to be inverted by it. Its band edges weren't searched for again with spin–orbit coupling, so its gap with that may be too wide."]}, "run_times": {"relaxation_and_ground_state": ["r²SCAN single point, 8 runs (18 atoms): from 98 s (32 k-points, light settings) to 10 min (32 k-points, spin-polarised, light settings) on 4 vCPUs (AMD EPYC), summing to 46 min.", "r²SCAN single point, 10 runs (spin-polarised): from 75 s (36 atoms, 16 k-points, light settings) to 24 min (36 atoms, 24 k-points, light settings) on 16 vCPUs (AMD EPYC), summing to 74 min.", "r²SCAN single point (36 atoms, 64 k-points, spin-polarised): 82 min on 32 vCPUs (AMD EPYC).", "r²SCAN relaxation, with its SCF unconverged (18 atoms, 72 k-points, spin-polarised): 4.0 min on 16 vCPUs (AMD EPYC).", "r²SCAN relaxation, 2 runs (18 atoms, spin-polarised): 7.1 min (3×3×3 k-mesh, 8 steps) and 17 min (72 k-points, 9 steps) on 16 vCPUs (AMD EPYC).", "r²SCAN single point, with its SCF unconverged (36 atoms, 64 k-points, spin-polarised): 38 min on 16 vCPUs (AMD EPYC).", "r²SCAN single point with band energies, 2 runs (36 atoms, spin-polarised): 25 min (25 k-points, bands at 14 k-points) and 98 min (64 k-points, bands at 112 k-points) on 16 vCPUs (AMD EPYC).", "r²SCAN single point with band energies, 2 runs (36 atoms, 64 k-points, spin-polarised): 71 min (bands at 52 k-points) and 76 min (bands at 112 k-points) on 32 vCPUs (AMD EPYC).", "r²SCAN single point with band energies, with its SCF unconverged, 4 runs (36 atoms, 64 k-points, spin-polarised): from 24 min (bands at 112 k-points) to 52 min (bands at 52 k-points) on 16 vCPUs (AMD EPYC), summing to 2.9 h.", "r²SCAN+SOC single point with band energies, with its SCF unconverged, 2 runs (36 atoms, 25 k-points, bands at 14 k-points): 2.5 to 2.8 h each on 16 vCPUs (AMD EPYC).", "r²SCAN+SOC single point with band energies (36 atoms, 25 k-points, bands at 14 k-points): 2.3 h on 32 vCPUs (AMD EPYC).", "Together these used 400 vCPU-hours."]}}